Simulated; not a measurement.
{"subject": "A step of wet etching: the Si–Si bond of Si(OH)₃–Si(SiH₃)(GeH₃)₂, attacked in water by peracetic acid, as an oxidant, with 3 further water molecules", "context": "The cluster is a free molecule that stands for one site of SiGe, with no lattice to hold it. The etchant is met in mixtures of HF, H₂O₂ and acetic acid. Clusters and etchants are crossed systematically, so this needn't be a workable etch, and one step's rate isn't a film's etch rate.", "cluster_smiles": "O[Si:1](O)(O)[Si:2]([SiH3])([GeH3])[GeH3]", "etchant_smiles": "[OH:3][O:4]C(C)=O", "numbered_atoms": "1 is the centre, 2 leaves it, and 3 or an atom like it attacks, and parts from 4. Protons on N, O, S and halogens are free to move, so the names are of the starting forms.", "total_charge": 0, "method": {"search": "A learned potential (OrbMol-v2), with a correction for the solvent that we fitted to DFT, searched at random for the complexes, intermediates and saddles, with protons passing directly or by way of the other molecules. It kept only paths on which the named etchant breaks the named bond, though a water may bind the centre too, and which leave the cluster's other bonds whole. So an attack by another of the molecules, on another bond or on a capping group may be faster. Most of that search ran on a quicker network that we taught to copy the potential, which then refined the lowest. All structures are closed shells, so no path by way of radicals, or of the solid's own electrons and holes, was searched.", "structures_and_vibrations": "B3LYP-D4 in PySCF, in a C-PCM continuum of water with SMD's radii (but at least 2 Å for metals), then converged the lowest candidates, followed each saddle downhill to both its ends by relaxations in short steps, and gave the vibrations, by differences of its forces. Its basis is def2-SVP on H to F, and def2-TZVP on heavier atoms without the main groups' f functions, with diffuse functions on N, chalcogens and halogens. Every structure, vibration and energy here is from DFT or beyond. ", "energies": "Final energies are single points by PySCF, in the def2-TZVPD basis with density fitting, in SMD's continuum of water at 25 °C, with SMD18's radii for Br and I and at least 2 Å for each metal. Elements past Kr have def2's scalar-relativistic core potentials, and there is no other relativity, no spin–orbit coupling and no counterpoise correction. The second continuum is C-PCM, with 1.2 times the van der Waals radii (1.32 Å for H, and at least 2.4 Å for metals) and no surface tensions. The values in a vacuum are on the same structures. There most ions with two or more negative charges don't bind their last electrons, which only the basis holds in. CCSD(T) is a composite estimate of its basis limit in a vacuum, with ωB97M-V's solvation energy added: Hartree–Fock in quadruple zeta, MP2's correlation extrapolated from triple and quadruple zeta (both by PySCF), and Psi4's DLPNO-CCSD(T) less its local MP2 in triple zeta, with its normal cut-offs, but for a tight one on pairs and looser ones on triples. The bases are jun-cc-pV(n+d)Z for H, B to F and Al to Cl, cc-pwCVnZ for the d block, and aug-cc-pwCVnZ less its highest diffuse shell for the heavier p block, with core potentials from Cu on. The d block's outer cores and the heavier p block's d shells are correlated, and other cores are frozen. On 14 small reactions of ours, the local approximation was 0.014 eV (0.6% of their mean size) from canonical CCSD(T) on average, and at most 0.04 eV (3%), and bound every complex a little too weakly.", "charges_and_bond_orders": "Charges, Wiberg's bond orders (both in intrinsic atomic orbitals) and frontier levels are ωB97M-V's in SMD. Atoms are numbered by their lines in that point's own structure, and angles are in degrees.", "free_energies": "A free energy adds to each method's energy the zero-point and thermal terms of a rigid rotor and harmonic oscillator, with Grimme's free-rotor entropy for soft modes, at 1 mol/L. Each state is the lowest arrangement that was found for it, with no symmetry number or entropy of conformers, so values are for one bond. Changes of conformer and of hydrogen bonds, the moves of protons away from an intermediate's centre or within the reactants' and products' complexes, and a metal's uptake of water are all taken to be fast.", "barriers_and_rates": "The barrier is the largest rise in free energy along the path, from the separate reactants, their complex, or any intermediate that is reached before that rise's top. B3LYP-D4, with estimated thermal terms, judges which minima off the path are so reached. But where such a minimum seemed deep enough to raise the barrier, and its way in lay within about 30 kJ/mol of that top, ωB97M-V at 25 °C settles it for all methods. Every method's barrier is along the path that is lowest by ωB97M-V, which needn't be its own lowest. Rates are Eyring's, with no tunnelling or recrossing. The continuum is that of pure water at 25 °C at every temperature, which is a rough stand-in for a hot or concentrated bath, and its own entropy is counted in the energy. Bringing molecules together costs a gas's entropy here, so a barrier from the separate reactants probably grows too fast with temperature, by roughly 15 kJ/mol in 100 K, and these rates give no reliable activation energy."}, "known_errors": "These calculations missed their check against measurements, in every method. On 31 measured rates of molecules in water, ωB97M-V's barriers are 13 kJ/mol (17%) off on average, which is over a hundredfold in rate. It orders 49 of 53 clearly different pairs of molecules' rates rightly, but its differences are about as far off as the measured ones are large. Against 19 etch rates of Si, Ge and their compounds, each taken as one site's barrier, it's 27 kJ/mol (30%) off, and orders only 16 of 21 clear pairs rightly, so it doesn't predict selectivities. Its 22 activation energies are 30 kJ/mol (51%) too low on average. No molecule tested an oxidation, fluoride's attack on Si, or any bond of Si or Ge but Si–O, and nothing tested HfO₂, ZrO₂, a low-k film or any III–V compound but AlN. For Si–Si and Si–H bonds, ωB97M-V's barriers are 4 kJ/mol (5%) off on average against five etch rates of silicon, in baths with no oxidant. In our oxidations by peroxides, ωB97M-V is on average 14 kJ/mol (about 12% of the barrier) above CCSD(T) at 100 highest saddles whose O–O is over 1.7 Å, by up to 49, but on average level with it at 292 shorter ones. So a barrier with a long O–O is probably too high, and its choice between two mechanisms with unlike O–O lengths is unreliable. The products' complex is the lowest oxidised form that was found, which may lie further steps beyond the last saddle. In our own tests, three new searches in place of the one, with an earlier and less thorough way of following them up, moved 102 barriers by 4 kJ/mol (6%) on average, 13 of them by over 10, and by at most 26. Converging and vibrating the structures again in a triple-zeta basis on every atom moved 21 smaller cases' barriers by 1.2 kJ/mol (1.4%) on average, and by at most 4. The forces leave out the grid's response. Adding it, on a finer grid, moved 34 structures' free energies by 0.3 kJ/mol on average (0.4% of a typical barrier), and by at most 3.", "separate_reactants": {"about": "The zero of every level is the cluster alone at 1 mol/L, and the etchant together with its waters at 1 mol/L, each in the continuum.", "cluster": {"centre": "Si2", "centre's_charge": 1.59, "centre's_neighbours": [{"atoms": "Si2–Si5", "group": "Si(Ge)(Ge)(Si), which leaves", "length_ang": 2.329, "bond_order": 0.88, "charge": -0.2}, {"atoms": "Si2–O1", "group": "OH", "length_ang": 1.65, "bond_order": 0.74, "charge": -0.91, "hydrogen_bonds_accepted": 0, "angle_from_the_leaving_atom": 114}, {"atoms": "Si2–O3", "group": "OH", "length_ang": 1.65, "bond_order": 0.74, "charge": -0.91, "hydrogen_bonds_accepted": 0, "angle_from_the_leaving_atom": 114}, {"atoms": "Si2–O4", "group": "OH", "length_ang": 1.65, "bond_order": 0.76, "charge": -0.91, "hydrogen_bonds_accepted": 0, "angle_from_the_leaving_atom": 106}], "highest_filled_eV": -9.524, "lowest_empty_eV": 0.748, "imaginary_modes_counted_as_real_per_cm": ["32i"]}, "etchant_with_its_waters": {"molecules": "C₂H₄O₃ + 3 H₂O", "highest_filled_eV": -11.032}}, "mechanism": "oxidation in several steps", "lowest_path_found": [{"point": "the reactants' complex", "molecules": "Ge₂Si₃H₁₂O₃ + C₂H₄O₃ + 3 H₂O", "free_energy_at_25_C_kJ_per_mol": {"ωB97M-V": 12.8, "PBE0-D3(BJ)": 7.7, "r²SCAN-D4": 11.2, "LC-ωPBE-D3(BJ)": 11.9, "ωB97M-V in C-PCM": 28.5}, "energy_without_thermal_terms_by_ωB97M-V_kJ_per_mol": -55.8, "centre": "Si2", "centre's_charge": 1.6, "centre's_neighbours": [{"atoms": "Si2–Si5", "group": "Si(Ge)(Ge)(Si), which leaves", "length_ang": 2.349, "bond_order": 0.85, "charge": -0.23}, {"atoms": "Si2–O1", "group": "OH", "length_ang": 1.633, "bond_order": 0.79, "charge": -0.93, "hydrogen_bonds_accepted": 0, "angle_from_the_leaving_atom": 112}, {"atoms": "Si2–O3", "group": "OH", "length_ang": 1.656, "bond_order": 0.72, "charge": -0.89, "hydrogen_bonds_accepted": 1, "angle_from_the_leaving_atom": 111}, {"atoms": "Si2–O4", "group": "OH", "length_ang": 1.649, "bond_order": 0.73, "charge": -0.89, "hydrogen_bonds_accepted": 1, "angle_from_the_leaving_atom": 111}]}, {"point": "saddle 1", "what": "Between the two ends of its descents, Si2–O9 forms and H33 moves from O9 to O14.", "unstable_mode_per_cm": "494i", "that_mode_mostly_changes": ["O9–H33", "O14–H33"], "free_energy_at_25_C_kJ_per_mol": {"ωB97M-V": 70.6, "PBE0-D3(BJ)": 74.9, "r²SCAN-D4": 65.2, "LC-ωPBE-D3(BJ)": 74.4, "ωB97M-V in C-PCM": 77.9}, "energy_without_thermal_terms_by_ωB97M-V_kJ_per_mol": 5.2, "centre": "Si2", "centre's_charge": 1.54, "centre's_neighbours": [{"atoms": "Si2–Si5", "group": "Si(Ge)(Ge)(Si), which leaves", "length_ang": 2.341, "bond_order": 0.87, "charge": -0.16}, {"atoms": "Si2–O1", "group": "OH", "length_ang": 1.704, "bond_order": 0.68, "charge": -0.93, "hydrogen_bonds_accepted": 0, "angle_from_the_leaving_atom": 95}, {"atoms": "Si2–O3", "group": "OH", "length_ang": 1.68, "bond_order": 0.7, "charge": -0.87, "hydrogen_bonds_accepted": 1, "angle_from_the_leaving_atom": 120}, {"atoms": "Si2–O4", "group": "OH", "length_ang": 1.682, "bond_order": 0.69, "charge": -0.87, "hydrogen_bonds_accepted": 1, "angle_from_the_leaving_atom": 120}, {"atoms": "Si2–O9", "group": "O(O)", "length_ang": 2.185, "bond_order": 0.24, "charge": -0.44, "hydrogen_bonds_accepted": 1, "angle_from_the_leaving_atom": 85}], "other_changing_bonds": [{"atoms": "O9–H33", "length_ang": 1.253, "bond_order": 0.38}, {"atoms": "O14–H33", "length_ang": 1.174, "bond_order": 0.46}]}, {"point": "intermediate 1", "what": "an adduct", "molecules": "Ge₂Si₃C₂H₁₅O₆⁻ + H₃O⁺ + 2 H₂O", "free_energy_at_25_C_kJ_per_mol": {"ωB97M-V": 63.8, "PBE0-D3(BJ)": 58.6, "r²SCAN-D4": 43.7, "LC-ωPBE-D3(BJ)": 70.9, "ωB97M-V in C-PCM": 66.6}, "energy_without_thermal_terms_by_ωB97M-V_kJ_per_mol": -12.2, "centre": "Si2", "centre's_charge": 1.55, "centre's_neighbours": [{"atoms": "Si2–Si5", "group": "Si(Ge)(Ge)(Si), which leaves", "length_ang": 2.374, "bond_order": 0.79, "charge": -0.16}, {"atoms": "Si2–O1", "group": "OH", "length_ang": 1.775, "bond_order": 0.53, "charge": -0.85, "hydrogen_bonds_accepted": 1, "angle_from_the_leaving_atom": 92}, {"atoms": "Si2–O3", "group": "OH", "length_ang": 1.681, "bond_order": 0.69, "charge": -0.88, "hydrogen_bonds_accepted": 1, "angle_from_the_leaving_atom": 121}, {"atoms": "Si2–O4", "group": "OH", "length_ang": 1.693, "bond_order": 0.68, "charge": -0.87, "hydrogen_bonds_accepted": 1, "angle_from_the_leaving_atom": 124}, {"atoms": "Si2–O9", "group": "O(O)", "length_ang": 1.841, "bond_order": 0.5, "charge": -0.54, "hydrogen_bonds_accepted": 0, "angle_from_the_leaving_atom": 80}]}, {"point": "saddle 2", "what": "Between the two ends of its descents, H35 moves from O15 to O4.", "unstable_mode_per_cm": "567i", "that_mode_mostly_changes": ["O4–H35", "O15–H35"], "free_energy_at_25_C_kJ_per_mol": {"ωB97M-V": 55.3, "PBE0-D3(BJ)": 50.5, "r²SCAN-D4": 36.9, "LC-ωPBE-D3(BJ)": 60.2, "ωB97M-V in C-PCM": 57.4}, "energy_without_thermal_terms_by_ωB97M-V_kJ_per_mol": -11.6, "note": "By ωB97M-V, with the thermal terms, it lies under a neighbouring minimum, and so is no barrier from that side.", "centre": "Si2", "centre's_charge": 1.54, "centre's_neighbours": [{"atoms": "Si2–Si5", "group": "Si(Ge)(Ge)(Si), which leaves", "length_ang": 2.368, "bond_order": 0.81, "charge": -0.16}, {"atoms": "Si2–O1", "group": "OH", "length_ang": 1.682, "bond_order": 0.69, "charge": -0.87, "hydrogen_bonds_accepted": 1, "angle_from_the_leaving_atom": 124}, {"atoms": "Si2–O3", "group": "OH", "length_ang": 1.681, "bond_order": 0.69, "charge": -0.88, "hydrogen_bonds_accepted": 1, "angle_from_the_leaving_atom": 120}, {"atoms": "Si2–O4", "group": "OH", "length_ang": 1.827, "bond_order": 0.47, "charge": -0.77, "hydrogen_bonds_accepted": 1, "angle_from_the_leaving_atom": 92}, {"atoms": "Si2–O9", "group": "O(O)", "length_ang": 1.824, "bond_order": 0.52, "charge": -0.53, "hydrogen_bonds_accepted": 0, "angle_from_the_leaving_atom": 82}], "other_changing_bonds": [{"atoms": "O4–H35", "length_ang": 1.215, "bond_order": 0.41}, {"atoms": "O15–H35", "length_ang": 1.205, "bond_order": 0.42}], "other_imaginary_modes_counted_as_real_per_cm": ["7i"]}, {"point": "intermediate 2", "what": "an adduct", "molecules": "Ge₂Si₃C₂H₁₆O₆ + 3 H₂O", "free_energy_at_25_C_kJ_per_mol": {"ωB97M-V": 40.5, "PBE0-D3(BJ)": 41.7, "r²SCAN-D4": 32.4, "LC-ωPBE-D3(BJ)": 45.7, "ωB97M-V in C-PCM": 53.5}, "energy_without_thermal_terms_by_ωB97M-V_kJ_per_mol": -31.3, "centre": "Si2", "centre's_charge": 1.55, "centre's_neighbours": [{"atoms": "Si2–Si5", "group": "Si(Ge)(Ge)(Si), which leaves", "length_ang": 2.366, "bond_order": 0.81, "charge": -0.18}, {"atoms": "Si2–O1", "group": "OH", "length_ang": 1.668, "bond_order": 0.73, "charge": -0.91, "hydrogen_bonds_accepted": 0, "angle_from_the_leaving_atom": 124}, {"atoms": "Si2–O3", "group": "OH₂", "length_ang": 1.872, "bond_order": 0.41, "charge": -0.72, "hydrogen_bonds_accepted": 0, "angle_from_the_leaving_atom": 94}, {"atoms": "Si2–O4", "group": "OH", "length_ang": 1.676, "bond_order": 0.7, "charge": -0.88, "hydrogen_bonds_accepted": 1, "angle_from_the_leaving_atom": 118}, {"atoms": "Si2–O9", "group": "O(O)", "length_ang": 1.818, "bond_order": 0.52, "charge": -0.53, "hydrogen_bonds_accepted": 0, "angle_from_the_leaving_atom": 82}]}, {"point": "saddle 3", "what": "Between the two ends of its descents, Si5–O9 forms, Si2–Si5 breaks, O9–O10 breaks and H29 moves from O3 to O16.", "unstable_mode_per_cm": "424i", "that_mode_mostly_changes": ["O9–O10", "Si5–O9"], "free_energy_at_25_C_kJ_per_mol": {"ωB97M-V": 67.8, "PBE0-D3(BJ)": 56.9, "r²SCAN-D4": 28.7, "LC-ωPBE-D3(BJ)": 85.0, "ωB97M-V in C-PCM": 80.5}, "energy_without_thermal_terms_by_ωB97M-V_kJ_per_mol": -4.4, "centre": "Si2", "centre's_charge": 1.61, "centre's_neighbours": [{"atoms": "Si2–Si5", "group": "Si(Ge)(Ge)(Si), which leaves", "length_ang": 2.426, "bond_order": 0.68, "charge": -0.13}, {"atoms": "Si2–O1", "group": "OH", "length_ang": 1.667, "bond_order": 0.71, "charge": -0.89, "hydrogen_bonds_accepted": 1, "angle_from_the_leaving_atom": 117}, {"atoms": "Si2–O3", "group": "OH₂", "length_ang": 1.824, "bond_order": 0.44, "charge": -0.72, "hydrogen_bonds_accepted": 0, "angle_from_the_leaving_atom": 94}, {"atoms": "Si2–O4", "group": "OH", "length_ang": 1.664, "bond_order": 0.73, "charge": -0.91, "hydrogen_bonds_accepted": 0, "angle_from_the_leaving_atom": 126}, {"atoms": "Si2–O9", "group": "O(O)", "length_ang": 1.752, "bond_order": 0.59, "charge": -0.55, "hydrogen_bonds_accepted": 0, "angle_from_the_leaving_atom": 72}], "other_changing_bonds": [{"atoms": "O3–H29", "length_ang": 1.027, "bond_order": 0.64}, {"atoms": "Si5–O9", "length_ang": 2.51, "bond_order": 0.15}, {"atoms": "O9–O10", "length_ang": 1.633, "bond_order": 0.74}, {"atoms": "O16–H29", "length_ang": 1.53, "bond_order": 0.19}]}, {"point": "the products' complex", "molecules": "Ge₂Si₃H₁₂O₄ + C₂H₄O₂ + 3 H₂O", "free_energy_at_25_C_kJ_per_mol": {"ωB97M-V": -510.6, "PBE0-D3(BJ)": -489.4, "r²SCAN-D4": -496.3, "LC-ωPBE-D3(BJ)": -502.5, "ωB97M-V in C-PCM": -495.3}, "energy_without_thermal_terms_by_ωB97M-V_kJ_per_mol": -582.9, "centre": "Si2", "centre's_charge": 1.92, "centre's_neighbours": [{"atoms": "Si2–Si5", "group": "Si(Ge)(Ge)(O)(Si), which leaves", "length_ang": 3.135, "bond_order": 0, "charge": 0.56}, {"atoms": "Si2–O1", "group": "OH", "length_ang": 1.631, "bond_order": 0.76, "charge": -0.93, "hydrogen_bonds_accepted": 0}, {"atoms": "Si2–O3", "group": "OH", "length_ang": 1.632, "bond_order": 0.76, "charge": -0.93, "hydrogen_bonds_accepted": 0}, {"atoms": "Si2–O4", "group": "OH", "length_ang": 1.622, "bond_order": 0.79, "charge": -0.93, "hydrogen_bonds_accepted": 0}, {"atoms": "Si2–O9", "group": "O(Si)", "length_ang": 1.651, "bond_order": 0.67, "charge": -0.99, "hydrogen_bonds_accepted": 1}]}], "barrier": {"at_25_C_kJ_per_mol": {"ωB97M-V": 70.6, "PBE0-D3(BJ)": 74.9, "r²SCAN-D4": 65.2, "LC-ωPBE-D3(BJ)": 85.0, "ωB97M-V in C-PCM": 80.5}, "range_over_the_methods_kJ_per_mol": 19.8, "that_range_as_percent_of_ωB97M-V's_barrier": 28, "by_ωB97M-V_it_runs": "from the separate reactants to saddle 1", "its_parts_by_ωB97M-V_kJ_per_mol": {"energy_in_a_vacuum": 3.8, "the_continuum": 1.5, "zero_point_energy": 3.2, "thermal_enthalpy": -3.6, "minus_T_times_entropy": 65.7}, "the_same_rise_by_the_structures'_B3LYP-D4_kJ_per_mol": 72.6}, "rates": [{"celsius": 25, "barrier_by_ωB97M-V_kJ_per_mol": 70.6, "log10_of_the_rate_per_second_with_1_mol_per_L_of_etchant": {"ωB97M-V": 0.4, "PBE0-D3(BJ)": -0.3, "r²SCAN-D4": 1.4, "LC-ωPBE-D3(BJ)": -2.1, "ωB97M-V in C-PCM": -1.3}, "log10_of_the_dilute_rate_constant_from_the_separate_reactants_by_ωB97M-V_L_per_mol_s": 0.4}, {"celsius": 80, "barrier_by_ωB97M-V_kJ_per_mol": 82.6, "log10_of_the_rate_per_second_with_1_mol_per_L_of_etchant": {"ωB97M-V": 0.6, "PBE0-D3(BJ)": 0.0, "r²SCAN-D4": 1.4, "LC-ωPBE-D3(BJ)": -1.5, "ωB97M-V in C-PCM": -0.8}}], "net_reaction": {"about": "That bond's reaction with the neutral reagent, between separate molecules in the continuum with no explicit water, each at 1 mol/L but for water, which is pure. The path's own products may differ from these, as by taking up water. Against eight measured equilibria, ωB97M-V's net reactions are 28 kJ/mol (109%) too favourable for the four in which HF replaces a borate's OH, and 6 (47%) off on average for the rest.", "smiles": "CC(=O)OO + O[Si](O)(O)[Si]([SiH3])([GeH3])[GeH3] >> CC(=O)O + O[Si](O)(O)O[Si]([SiH3])([GeH3])[GeH3]", "free_energy_at_25_C_kJ_per_mol": {"ωB97M-V": -515.9, "PBE0-D3(BJ)": -488.4, "r²SCAN-D4": -496.0, "LC-ωPBE-D3(BJ)": -505.7, "CCSD(T)": -523.0, "ωB97M-V in C-PCM": -512.1}, "energy_without_thermal_terms_by_ωB97M-V_kJ_per_mol": -523.3}, "other_saddles_or_held_points": {"about": "These are the structures' own B3LYP-D4 energies, with no thermal terms, above the reactants' complex. None is on the paths above.", "list": [{"between": ["the reactants' complex", "intermediate 2"], "is_a_saddle": true, "energy_kJ_per_mol": 76.8, "changing_bonds_ang": ["Si–O 2.56", "O–H 1.47", "O–H 1.05"]}, {"between": ["the reactants' complex", "the products' complex"], "is_a_saddle": true, "energy_kJ_per_mol": 79.0, "changing_bonds_ang": ["Si–Si 2.43", "Si–O 2.04", "Si–O 2.62", "O–O 1.65", "O–H 1.06", "O–H 3.92", "O–H 1.46"]}]}, "starts_in_the_search": 7390, "series": ["Si(OH)₃ bound to a larger piece of Si or SiGe, in which what changes is the group that leaves", "Si(OH)₃–Si(SiH₃)(GeH₃)₂ with each etchant"], "structures_ang": {"the separate cluster": ["O 2.295 1.696 -0.668", "Si 1.050 1.460 0.389", "O 1.892 1.345 1.803", "O 0.004 2.736 0.398", "Si -0.239 -0.419 -0.098", "Si 1.203 -2.253 -0.294", "Ge -1.801 -0.771 1.679", "Ge -1.390 -0.039 -2.160", "H 2.082 1.806 -1.607", "H 1.396 1.192 2.622", "H 0.343 3.627 0.582", "H 1.978 -2.443 0.961", "H 2.163 -2.046 -1.411", "H 0.435 -3.497 -0.563", "H -1.061 -0.944 3.022", "H -2.755 0.435 1.801", "H -2.645 -2.037 1.421", "H -0.389 0.322 -3.277", "H -2.169 -1.298 -2.593", "H -2.391 1.125 -2.009"], "the reactants' complex": ["O -2.275 -1.182 -1.489", "Si -1.329 -0.632 -0.277", "O -2.067 0.706 0.362", "O -1.317 -1.748 0.937", "Si 0.849 -0.124 -0.999", "Si 1.127 -0.889 -3.193", "Ge 2.480 -1.207 0.379", "Ge 1.211 2.240 -0.950", "O -1.350 -0.810 3.417", "O -0.019 -0.321 3.601", "C 0.156 0.952 3.178", "C 1.545 1.424 3.472", "O -0.710 1.597 2.620", "O -2.669 2.635 -1.568", "O -0.078 -4.067 0.569", "O -2.725 0.613 -3.431", "H -2.440 -0.575 -2.264", "H 0.877 -3.935 0.447", "H -0.836 -2.617 0.818", "H 0.854 -2.349 -3.276", "H 2.517 -0.651 -3.670", "H 0.197 -0.190 -4.120", "H 2.098 -1.162 1.868", "H 2.622 -2.692 -0.031", "H 3.862 -0.541 0.207", "H 0.352 2.948 -2.021", "H 0.853 2.837 0.424", "H 2.692 2.560 -1.245", "H -1.314 -1.220 2.498", "H 1.479 2.382 4.010", "H 2.116 0.695 4.058", "H 2.047 1.606 2.509", "H -2.465 2.038 -0.813", "H -1.861 3.160 -1.685", "H -1.683 1.076 1.187", "H -0.150 -4.661 1.334", "H -1.946 0.685 -4.005", "H -2.701 1.421 -2.859"], "saddle 1": ["O 0.615 3.105 -0.233", "Si -0.023 1.559 0.091", "O 0.742 1.238 1.552", "O -1.650 1.948 0.267", "Si 0.754 0.589 -1.893", "Si 1.322 2.277 -3.412", "Ge -0.859 -0.823 -2.950", "Ge 2.752 -0.677 -1.496", "O -0.938 -0.388 0.473", "O 0.095 -1.376 0.566", "C -0.359 -2.641 0.432", "C 0.783 -3.611 0.453", "O -1.533 -2.920 0.307", "O -2.021 -0.597 2.634", "O 0.315 -0.259 3.804", "O -3.065 1.816 2.629", "H 0.465 3.794 0.433", "H 1.433 1.884 1.765", "H -1.871 2.816 -0.106", "H 1.712 1.685 -4.723", "H 0.182 3.201 -3.665", "H 2.472 3.087 -2.931", "H -0.740 -2.286 -2.478", "H -2.301 -0.344 -2.678", "H -0.650 -0.817 -4.482", "H 3.917 -0.155 -2.370", "H 2.551 -2.168 -1.837", "H 3.202 -0.582 -0.023", "H -4.014 1.870 2.439", "H 0.933 -3.975 -0.576", "H 0.510 -4.467 1.086", "H 1.711 -3.148 0.808", "H -1.534 -0.492 1.571", "H -2.512 0.271 2.762", "H 0.570 0.241 2.989", "H 0.864 -1.058 3.797", "H -1.217 -0.551 3.234", "H -2.614 1.956 1.762"], "intermediate 1": ["O -1.951 -0.225 0.079", "Si -0.190 -0.010 0.133", "O -0.182 0.342 -1.510", "O -0.335 1.328 1.160", "Si 0.159 -2.230 0.898", "Si 2.375 -2.945 1.082", "Ge -1.016 -3.726 -0.554", "Ge -0.872 -2.397 3.054", "O 1.646 -0.011 0.265", "O 2.355 1.285 0.120", "C 2.794 1.531 -1.120", "C 3.689 2.735 -1.153", "O 2.503 0.846 -2.088", "O -1.957 1.724 -3.001", "O -3.333 1.659 -0.832", "O -2.154 3.312 0.755", "H -2.349 -0.497 0.920", "H -1.234 1.231 -2.527", "H 0.508 1.698 1.463", "H 3.130 -2.141 2.080", "H 2.442 -4.368 1.521", "H 3.086 -2.856 -0.222", "H -0.730 -5.204 -0.203", "H -2.544 -3.514 -0.463", "H -0.604 -3.513 -2.028", "H -0.987 -3.858 3.542", "H -0.081 -1.605 4.119", "H -2.301 -1.805 3.001", "H 0.721 0.397 -1.881", "H 4.730 2.374 -1.203", "H 3.572 3.358 -0.258", "H 3.479 3.314 -2.062", "H -1.578 2.588 -3.226", "H -2.991 2.415 -0.235", "H -2.810 0.824 -0.450", "H -2.897 1.799 -1.747", "H -2.626 3.507 1.579", "H -1.469 2.634 0.992"], "saddle 2": ["O -0.350 1.319 1.059", "Si -0.160 -0.038 0.085", "O -0.187 0.248 -1.572", "O -1.977 -0.215 0.121", "Si 0.141 -2.237 0.911", "Si 2.365 -2.884 1.222", "Ge -0.895 -3.773 -0.608", "Ge -1.009 -2.404 3.004", "O 1.660 -0.016 0.206", "O 2.334 1.279 -0.002", "C 2.779 1.467 -1.253", "C 3.637 2.693 -1.344", "O 2.515 0.720 -2.180", "O -1.901 2.041 -2.718", "O -3.368 1.648 -0.548", "O -2.366 3.150 1.390", "H 0.482 1.725 1.342", "H -1.212 1.423 -2.365", "H -2.321 -1.000 -0.334", "H 3.048 -2.027 2.228", "H 2.436 -4.289 1.716", "H 3.134 -2.823 -0.049", "H -1.041 -5.182 0.007", "H -2.310 -3.273 -0.987", "H -0.081 -3.904 -1.914", "H -0.787 -3.785 3.660", "H -0.511 -1.330 3.997", "H -2.529 -2.207 2.821", "H 0.706 0.278 -1.969", "H 4.687 2.362 -1.401", "H 3.516 3.346 -0.471", "H 3.394 3.231 -2.270", "H -1.465 2.905 -2.777", "H -3.128 2.347 0.128", "H -2.697 0.708 -0.206", "H -2.923 1.926 -1.403", "H -2.032 4.025 1.140", "H -1.585 2.546 1.335"], "intermediate 2": ["O 1.661 -0.642 1.707", "Si 0.739 -0.037 0.456", "O 1.470 -1.423 -0.569", "O 1.465 1.037 -0.607", "Si -1.501 -0.673 0.037", "Si -2.957 0.017 1.733", "Ge -2.263 0.351 -1.992", "Ge -1.751 -3.036 -0.241", "O -0.068 1.250 1.453", "O 0.798 2.112 2.269", "C 1.116 3.275 1.681", "C 1.806 4.196 2.641", "O 0.860 3.531 0.516", "O 1.223 0.962 -3.354", "O 0.859 -1.705 -3.070", "O 1.822 -3.805 0.487", "H 1.506 -0.225 2.566", "H 1.207 -1.552 -1.542", "H 1.214 1.964 -0.421", "H -2.440 -0.353 3.078", "H -3.178 1.487 1.707", "H -4.289 -0.634 1.576", "H -1.875 -0.475 -3.237", "H -1.675 1.769 -2.159", "H -3.804 0.481 -1.987", "H -1.241 -3.815 0.995", "H -0.976 -3.548 -1.472", "H -3.240 -3.404 -0.434", "H 1.575 -2.328 -0.141", "H 1.081 4.972 2.939", "H 2.643 4.686 2.126", "H 2.155 3.669 3.538", "H 0.393 1.424 -3.549", "H 1.321 1.029 -2.374", "H -0.084 -1.921 -3.142", "H 0.928 -0.750 -3.332", "H 1.014 -4.119 0.924", "H 2.487 -3.770 1.193"], "saddle 3": ["O 1.730 -0.550 0.715", "Si 0.845 0.446 -0.286", "O 1.230 -0.624 -1.711", "O 1.673 1.668 -1.055", "Si -1.545 0.042 -0.392", "Si -2.912 1.737 0.451", "Ge -2.200 -0.360 -2.665", "Ge -2.009 -1.941 0.873", "O 0.069 1.420 0.947", "O 0.985 2.397 1.881", "C 1.448 1.807 2.963", "C 2.039 2.792 3.939", "O 1.402 0.596 3.170", "O 1.546 -3.294 0.809", "O 1.147 0.297 -4.142", "O 0.641 -3.112 -1.726", "H 1.617 -0.294 1.660", "H 1.180 -0.241 -2.647", "H 1.572 2.538 -0.642", "H -2.838 1.801 1.934", "H -2.516 3.063 -0.095", "H -4.339 1.513 0.084", "H -1.846 0.837 -3.576", "H -3.730 -0.569 -2.746", "H -1.516 -1.617 -3.242", "H -1.128 -2.007 2.139", "H -1.765 -3.225 0.054", "H -3.486 -1.955 1.328", "H 0.968 -1.617 -1.733", "H 2.946 2.357 4.383", "H 1.298 2.948 4.740", "H 2.262 3.757 3.468", "H 0.831 -3.485 1.436", "H 1.632 -2.310 0.822", "H 0.325 0.791 -4.299", "H 1.858 0.938 -4.301", "H -0.325 -3.206 -1.742", "H 0.911 -3.337 -0.796"], "the products' complex": ["O 1.352 1.842 1.815", "Si 1.345 1.751 0.186", "O 0.212 2.694 -0.516", "O 2.819 2.215 -0.306", "Si 0.302 -0.743 -1.402", "Si -1.436 -1.977 -0.411", "Ge 1.955 -2.228 -2.292", "Ge -0.622 0.618 -3.149", "O 1.046 0.177 -0.214", "O -0.778 -1.270 3.308", "C -1.500 -0.187 3.141", "C -2.914 -0.300 3.623", "O -1.058 0.832 2.600", "O 3.312 1.571 -2.874", "O 1.543 -1.342 2.126", "O -2.255 2.096 0.408", "H 0.557 1.446 2.243", "H -0.730 2.525 -0.247", "H 3.054 2.015 -1.250", "H -2.381 -1.074 0.298", "H -2.178 -2.695 -1.481", "H -0.918 -2.979 0.557", "H 2.625 -3.027 -1.153", "H 3.063 -1.466 -3.052", "H 1.308 -3.228 -3.272", "H -1.863 1.403 -2.680", "H 0.405 1.622 -3.713", "H -1.054 -0.317 -4.300", "H 1.471 -0.850 1.281", "H -3.353 0.694 3.766", "H -3.489 -0.838 2.851", "H -2.965 -0.889 4.549", "H 3.421 0.607 -2.924", "H 2.487 1.741 -3.358", "H 1.712 -2.262 1.870", "H 0.135 -1.219 2.860", "H -1.999 1.654 1.246", "H -2.633 1.388 -0.137"]}, "run_times": ["search by a learned potential (OrbMol-v2) plus a model of solvation (38 atoms): 1,056 s on 32 vCPUs (AMD EPYC).", "convergence of saddles, with the descents to their ends, by B3LYP-D4 in C-PCM water, in PySCF, 5 runs (38 atoms): 2,145 to 4,373 s each on 16 vCPUs (AMD EPYC, Intel Xeon).", "relaxation of the lowest candidates by B3LYP-D4 in C-PCM water, in PySCF, 4 runs (38 atoms): 1,221 to 1,671 s each on 16 vCPUs (AMD EPYC, Intel Xeon).", "vibrations by B3LYP-D4 in C-PCM water, in PySCF, 14 runs (38 atoms): 1,269 to 2,940 s each on 32 vCPUs (AMD EPYC, Intel Xeon).", "def2-TZVPD single points in PySCF, in four functionals in SMD water, and in ωB97M-V also in C-PCM and a vacuum, 9 runs (38 atoms): 879 to 1,264 s each on 16 vCPUs (AMD EPYC).", "search by a learned potential (OrbMol-v2) plus a model of solvation, 3 runs (18 to 21 atoms): 212 to 634 s each on 16 vCPUs (AMD EPYC).", "relaxation of the lowest candidates by B3LYP-D4 in C-PCM water, in PySCF, 2 runs (20 to 21 atoms): 490 to 645 s each on 8 vCPUs (AMD EPYC).", "vibrations by B3LYP-D4 in C-PCM water, in PySCF, 3 runs (18 to 21 atoms): 214 to 686 s each on 16 vCPUs (AMD EPYC, Intel Xeon).", "relaxation of the lowest candidates by B3LYP-D4 in C-PCM water, in PySCF, 3 runs (8 to 18 atoms): 30 to 246 s each on 4 vCPUs (AMD EPYC).", "search by a learned potential (OrbMol-v2) plus a model of solvation, 2 runs (8 to 9 atoms): 22 to 279 s each on 4 vCPUs (AMD EPYC).", "vibrations by B3LYP-D4 in C-PCM water, in PySCF, 2 runs (8 to 9 atoms): 50 to 58 s each on 4 vCPUs (AMD EPYC).", "def2-TZVPD single points in PySCF, in four functionals in SMD water, and in ωB97M-V also in C-PCM and a vacuum, 5 runs (8 to 21 atoms): 44 to 909 s each on 4 vCPUs (AMD EPYC)."]}